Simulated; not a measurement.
{"formula": "AlTi4N3", "space_group": "P6_3/mmc", "property": "dilute substitutional solute", "of": {"solute": "S"}, "method": {"name": "r²SCAN supercell, relaxed in a fixed cell and corrected for its strain", "program": "dft", "known_error": "In pure non-magnetic metals, plain r²SCAN missed 22 measured heats of solution by 0.13 eV on average and up to 0.5, 32 changes of volume by 0.6 Å³ and up to 3.8, with transition metals' the worst, and 18 bindings with a vacancy by 0.07 eV and up to 0.2, and all three heats at saturation were 0.3 to 0.7 eV too high; no compound was checked."}, "notes": ["One atom of S took the place of one of N or Al or Ti in a supercell of 144 atoms that repeats every 8.9 Å, and the atoms were relaxed in the fixed cell. Each of five unlike sites was calculated.", "An element's sites are numbered in the order in which the structure lists them."], "caution": "The crystal's structure or ground state is in some doubt; see the notes after the results.", "structure": {"cell": {"a": 2.98, "c": 23.405}, "sites": [["Al", "2c", "1/3", "2/3", 0.25], ["Ti", "4e", 0, 0, 0.1544], ["Ti", "4f", "1/3", "2/3", 0.0539], ["N", "2a", 0, 0, 0], ["N", "4f", "1/3", "2/3", 0.6052]], "relaxed_in": "r²SCAN", "starting_structure": "a measured one from the Crystallography Open Database"}, "values": {"replaces": "N", "site": ["N", "4f", "1/3", "2/3", 0.6052], "heat_of_solution_from_its_element_eV": -0.29, "chemical_potential_of_the_replaced_atom_for_that_heat_from_its_element_eV": -3.5, "heat_of_solution_at_saturation_eV": 2.52, "change_of_volume_Å3_per_solute_atom": 10.9}, "ground_state": {"method": "r²SCAN", "program": "dft", "energy_above_hull_meV_per_atom": 0, "magnetic_order": "none"}, "notes_on_the_results": {"notes": ["Its heat of solution on N2 is −0.29 eV, counted from orthorhombic S₈ (space group Fddd), so dissolving it gives off heat. That is for the growth of the host that favours the solute most, with a chemical potential, counted from the element at 0 K, of −3.50 eV for N, in equilibrium with solid Ti₆N₅ from Alexandria and solid Ti₂AlN from the Materials Project. The heat would be −0.23 eV on N1, 0.10 eV on Al, 2.50 eV on Ti1 and 8.36 eV on Ti2, in the growth that favours each. So those differences needn't be site preferences. The S prefers the site of N2 to that of Al by 0.40 eV where the host is grown poorest in N or Al, and the site of N2 to that of Al by 0.01 eV where it is poorest in Ti. At saturation the heat on N2 is 2.52 eV, with chemical potentials, counted from the elements at 0 K, of −2.82 eV for S and −3.50 eV for N, in equilibrium with solid TiS from the Materials Project and solid Ti₂AlN from the Materials Project. The higher the heat at saturation, the less dissolves.", "With the S on N2, relaxing moves the nearest atoms: 6 Ti by 0.16 Å outwards on average. The S ends 0.12 Å off the site, and as nearest neighbours has 6 Ti at 2.20 to 2.29 Å. By the cell's stress and the host's bulk modulus, each atom of S would swell the crystal by 10.9 Å³, or 97% of a mean atom's volume. For the fixed cell's strain, 0.03 eV has been taken off its energy there. For a large misfit, larger cells changed the heats by up to 0.2 eV in our three tests, and may change them by more. This state has no moments, and no run started with one on the solute.", "On N1 the S would change the volume by +11.8 Å³, and has 6 Ti at 2.31 Å. On Al it would change the volume by −3.2 Å³, and has 6 Ti at 2.74 Å and 6 Al at 3.08 Å. On Ti1 it would change the volume by +4.7 Å³, ends 1.12 Å off the site, and has 3 Al at 2.32 to 2.56 Å, 1 N at 2.72 Å and 2 Ti at 2.76 Å. On Ti2 it would change the volume by +3.9 Å³, ends 0.50 Å off the site, and has 3 N at 1.70 Å.", "No site between the atoms was calculated. Each cell was relaxed again after the S had been pushed 0.3 Å off its place, so that no symmetry could hold it. That lowered the cell's energy by 0.04 eV for the lone S on Ti1, and the results above are for that form. A lower form may still have been missed. Zero-point motion and the entropy of vibrations are left out.", "The remaining notes are on the crystal's structure and ground state.", "The ground state's bands, in r²SCAN, touch or overlap only slightly, and that functional can close a real gap."]}, "run_times": {"this_property": ["Choice of a supercell, 2 runs: 2 s each on 16 vCPUs (AMD EPYC).", "r²SCAN single point (16 atoms, 1,323 k-points): 15 s on 4 vCPUs (AMD EPYC 9R45).", "r²SCAN single point, 13 runs: from 10 s (16 atoms, 1,323 k-points) to 5.0 min (144 atoms, 18 k-points, spin-polarised) on 16 vCPUs (AMD EPYC), summing to 34 min.", "r²SCAN single point (144 atoms, 147 k-points): 8.4 min on 32 vCPUs (AMD EPYC).", "r²SCAN relaxation in a fixed cell, 16 runs (144 atoms, 18 k-points): from 50 s (4 steps) to 5.5 min (7 steps) on 16 vCPUs (AMD EPYC), summing to 45 min.", "Together these used 26 vCPU-hours.", "Its runs, timed or not, include those on the perfect crystal, but not any shared ones behind its elements' energies and its competing phases."]}}